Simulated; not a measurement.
{"material": "amorphous Si₇₇B₂₃ oxynitride with 50% N", "nominal_atomic_percent": {"B": 9.17, "N": 30.06, "O": 30.06, "Si": 30.7}, "how_its_cells_were_made": "The learned potential PET-MAD-S 1.6 cooled 6 melts of about 101 atoms (starting temperature 4000 to 4400 K) at 110 to 120 K/ps, with its pressure corrected to DFT's, to 45% of their starting temperature, and then to 300 K in a few ps. VASP, in r²SCAN+rVV10 without spin, then relaxed each glass's atoms and volume at 0 K. Springs kept the hot anions from pairing. So fast a quench leaves more disorder than a real glass has, and the composition may really crystallise or unmix.", "caution": "Some of these results are doubtful; see the notes after them.", "cells": 6, "density": {"method": "The volume that VASP's r²SCAN+rVV10 gave after the learned potential's quench.", "known_error": "It was 4% from the measured density (root mean square) in 45 oxide glasses and dense films.", "g_per_cm3": 2.57}, "thermal_conductivity": {"method": "Calculated by the harmonic theory of Allen and Feldman, in r²SCAN+rVV10 without spin, by our plane-wave PAW DFT code. That relaxed each cell's atoms again at its volume, to 0.003 eV/Å, and found its force constants by perturbation theory, at 500 eV and Γ. They were interpolated to 4×4×4 wavevectors, with the long-ranged forces of the Born charges. A mode's diffusivity sums its couplings to the others by the heat flux, and we gave that sum's delta function a Gaussian's standard deviation of 1.7 to 1.9 meV, which is four spacings of the lower half of the modes. The modes have Bose–Einstein statistics, and the structure is frozen at every temperature. Anharmonicity, the long free paths of sound waves, any electrons' heat and a film's interfaces are left out.", "known_error": "It usually reads low, and it failed its check on films. For about 55 bulk oxide glasses at room temperature, it gave a median 0.8 of the measured value, and 0.65 to 1.1 for eight in ten. About a quarter of those were measured as diffusivities, which we multiplied by our own heat capacities. For 19 oxide and nitride films the median was 0.8 too, but that range was 0.5 to 1.6, and it predicted the changes between one laboratory's films no better than assuming none. In–Zn and In–Ga–Zn oxides read 0.45 to 0.75, and no oxide of Hf or Zr could be checked. Other temperatures are nearly unchecked, and the cold values can be much lower still, as Si₃N₄'s was at 100 K.", "numerical_tests": "In tests on three to fourteen oxide cells each, other k-points, a higher cutoff or HSE06 moved the value at 300 K by under 2%. Twice the atoms moved Al₂O₃'s by 2%, and SiO₂'s by −1 ± 8%. VASP's force constants, with our own sum, agreed within 3% in two cells.", "at_300_k_w_per_m_k": 1.03, "its_standard_error_over_the_cells": 0.02, "by_cell_at_300_k_w_per_m_k": {"1": 1.06, "2": 0.964, "3": 1.04, "4": 1.06, "5": 0.991, "6": 1.09}, "thermal_diffusivity_at_300_k_mm2_per_s": 0.547, "by_temperature_w_per_m_k": {"100 K": 0.415, "150 K": 0.637, "200 K": 0.806, "250 K": 0.934, "300 K": 1.03, "400 K": 1.17, "500 K": 1.25, "600 K": 1.31}}, "minimum_thermal_conductivity": {"method": "Cahill and Pohl's formula, for comparison, with the speeds of sound from Voigt's averages of VASP's r²SCAN+rVV10 elastic constants. For those a learned potential proposed how the ions follow a strain.", "known_error": "For about 75 oxides and nitrides, the value at 300 K was a median 1.0 times the measured one, and 0.7 to 1.6 for eight in ten. Such cells' Young's moduli average about a fifth under the measured ones, so the speeds are probably a tenth low.", "longitudinal_and_transverse_speeds_km_per_s": [8.04, 4.6], "at_300_k_w_per_m_k": 1.4, "at_high_temperature_w_per_m_k": 1.8}, "thermodynamics": {"method": "Our harmonic sums over the same r²SCAN+rVV10 modes of our DFT code, at constant volume.", "known_error": "They weren't checked against measurements. They leave out anharmonicity, expansion, the glass transition and the configurational entropy.", "heat_capacity_j_per_g_k": {"100 K": 0.211, "150 K": 0.366, "200 K": 0.506, "250 K": 0.629, "300 K": 0.735, "400 K": 0.898, "500 K": 1.01, "600 K": 1.09}, "vibrational_entropy_at_300_k_j_per_k_and_mole_of_atoms": 11.3, "zero_point_energy_mev_per_atom": 114.0}, "vibrations": {"method": "Our sums over the same harmonic r²SCAN+rVV10 modes and Allen–Feldman diffusivities of our DFT code, with the cells pooled. A participation ratio is 1 where all atoms share a mode's energy equally.", "known_error": "They weren't checked against measurements. In four cells of various glasses, VASP's wavenumbers agreed within about 5 cm⁻¹ (root mean square). So small a cell describes the lowest band poorly, and overstates a localised mode's participation ratio.", "columns": ["per cent of the modes", "their mean diffusivity in mm²/s", "per cent of the conductivity at 300 K", "their mean participation ratio at Γ", "per cent of the infrared intensity at Γ, by the Born charges of every cell"], "by_wavenumber_per_cm": {"0 to 100": [2.6, 1.168, 10.0, 0.29, 0.1], "100 to 200": [9.0, 0.781, 22.3, 0.45, 0.4], "200 to 300": [11.3, 0.664, 22.1, 0.45, 1.1], "300 to 400": [12.2, 0.565, 18.3, 0.48, 3.0], "400 to 500": [10.9, 0.459, 11.5, 0.44, 5.3], "500 to 600": [7.1, 0.375, 5.2, 0.4, 3.2], "600 to 700": [7.7, 0.329, 4.0, 0.34, 4.7], "700 to 800": [7.9, 0.263, 2.6, 0.33, 8.5], "800 to 900": [7.5, 0.216, 1.6, 0.26, 17.3], "900 to 1000": [7.1, 0.198, 1.1, 0.2, 16.9], "1000 to 1100": [5.9, 0.223, 0.7, 0.18, 13.1], "1100 to 1200": [4.6, 0.202, 0.4, 0.14, 8.8], "1200 to 1300": [2.9, 0.151, 0.1, 0.07, 6.2], "1300 to 1400": [1.6, 0.149, 0.1, 0.05, 5.0], "1400 to 1500": [1.0, 0.057, 0.0, 0.04, 2.7], "1500 to 1600": [0.3, 0.07, 0.0, 0.04, 1.1], "1800 to 1900": [0.1, 0.021, 0.0, 0.02, 0.6], "1900 to 2000": [0.2, 0.044, 0.0, 0.02, 1.4], "2000 to 2100": [0.2, 0.026, 0.0, 0.02, 0.7]}}, "dielectric_response": {"method": "Perturbation theory in r²SCAN+rVV10 by our DFT code, on a shifted 2×2×2 mesh, with the ions' part from the harmonic modes at Γ. One soft mode can dominate that part in a cell, so these are medians over every cell.", "known_error": "These weren't themselves checked against measurements. In 356 oxide cells both constants were a median 2% above those of a method in VASP, whose static constant erred by about 25% against measured oxides. That one was 1.6 to 1.8 times too high for five of nine films with much La or Zr, and only 0.4 to 0.6 of the four highest measured constants, those of Nb₂O₅, SrTa₂O₆, LaLuO₃ and a bismuth borate.", "electronic_dielectric_constant": 3.07, "static_dielectric_constant": 6.06, "mean_born_charges_e": {"B": 2.09, "N": -2.13, "O": -1.82, "Si": 3.24}}, "notes_on_the_results": {"caution": ["In these cells, as last relaxed in r²SCAN+rVV10 by our DFT code, boron has only two neighbours within 2 Å at 8 of 56 sites. The learned potential's fast quench often leaves such atoms, which a real glass needn't have. In r²SCAN+rVV10, cells with them typically have a harmonic mode at 1,800 to 2,100 cm⁻¹, which cells without them lack."]}, "run_times": ["r²SCAN+rVV10 relaxation, perturbation theory with a field and Allen–Feldman sums in our DFT code, 6 runs (98 to 103 atoms): 363 to 503 s each on 16 vCPUs (AMD EPYC)."]}